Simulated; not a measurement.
{"formula": "KBiMgSe3", "space_group": "P2_1/m", "property": "Bader charges", "method": {"name": "r²SCAN+rVV10, with Bader's analysis of the density", "program": "our DFT code", "known_error": "In our tests on over 100 crystals, our DFT code's and VASP's mean charges of an element differed by 0.01 e in the median, and by about 0.3 e at most, in perchlorates, where our DFT code's match a calculation with all the electrons."}, "notes": ["Sites are numbered by element in the order of the structure's list, and are given only where an element's atoms differ by 0.05 e or more.", "A Bader charge is not an oxidation state: in a salt it's usually smaller, and in an alloy it also counts how the atoms share the space.", "Our own script averages the atoms' charges, and gives any maximum of the density on a bond between two like atoms of a non-metal or metalloid to those atoms.", "The values leave out spin–orbit coupling.", "The remaining notes are on the crystal's structure and ground state.", "Without spin–orbit coupling, the gap in r²SCAN+rVV10 of a compound of Pb, Bi or Po can be far wider than the real one, as it is in PbTe and Bi₂Te₃.", "With spin–orbit coupling a gap in r²SCAN+rVV10 is usually too narrow, so it needn't be nearer the real one than the gap without."], "structure": {"cell": {"a": 9.164, "b": 4.257, "c": 9.713, "beta": 104.19}, "sites": [["K", "2e", 0.1931, 0.25, 0.2297], ["Bi", "2e", 0.6639, 0.25, 0.1293], ["Mg", "2e", 0.0918, 0.25, 0.608], ["Se", "2e", 0.1168, 0.25, 0.8749], ["Se", "2e", 0.5558, 0.25, 0.8395], ["Se", "2e", 0.8042, 0.25, 0.4825]], "relaxed_in": "r²SCAN+rVV10", "starting_structure": "a calculated one from the Alexandria database"}, "values": {"mean_charges_e": {"K": 0.83, "Bi": 1.14, "Mg": 1.63, "Se": -1.2}, "charges_of_unlike_sites_e": {"Se1": -1.15, "Se2": -0.88, "Se3": -1.57}, "mean_basin_volumes_Å3": {"K": 22.1, "Bi": 24.4, "Mg": 6.5, "Se": 40.9}}, "ground_state": {"method": "r²SCAN+rVV10", "program": "our DFT code", "energy_above_hull_meV_per_atom": 54, "magnetic_order": "none"}, "notes_on_the_results": {"notes": ["The basins leave out 4% of the cell, where the density is under 0.001 electrons per bohr³."]}, "run_times": {"this_property": ["Our DFT code, r²SCAN+rVV10 single point with Bader charges (12 atoms, 100 k-points): 19 s on 16 vCPUs (Intel Xeon)."]}}